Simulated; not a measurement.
{"formula": "TlPb2PuBr8", "space_group": "P2/m", "property": "effective masses", "method": {"name": "r²SCAN+rVV10 without spin–orbit coupling or phonons, as the bare bands' conductivity masses, averaged over each edge's carriers at 300 K", "program": "The DFT code and BoltzTraP2 26.3.1"}, "notes": ["A carrier's mass is the harmonic mean over directions.", "The distance to the next band is the least at one k-point, among the states within 0.1 eV of the edge.", "A density-of-states mass is that of one band with both spins which would hold as many carriers.", "The moments are held in their order, which a real crystal may have lost at 300 K. Another order, even of nearly the same energy, can halve or double a heavy mass.", "Values are capped at 50 mₑ. A heavier mass is only rough, and the interpolation's noise can make it far too light.", "In reality an actinide's 5f bands are much changed by spin–orbit coupling and by correlation, which are left out, so the figures for any edge that is made of them are only a rough guide.", "Coordinates of k are in the reciprocal axes of the conventional cell.", "The remaining notes are on the crystal's structure and ground state.", "A partly filled 5f shell has several states in r²SCAN, and a calculation can end in one that is up to 0.1 eV per atom above the lowest, with another gap and another ranking of the magnetic orders.", "r²SCAN puts the filled 5f levels of plutonium too high and the empty ones too low, so the real gap may be much wider than r²SCAN's, as it was by 1.5 to 2 eV in our tests of three dioxides.", "With spin–orbit coupling a gap in r²SCAN+rVV10 is usually too narrow, so it needn't be nearer the real one than the gap without.", "r²SCAN+rVV10 can choose the wrong magnetic order, or give one to a crystal that really has none."], "caution": "Some of these results are doubtful; see the notes after them.", "structure": {"cell": {"a": 6.877, "b": 9.08, "c": 7.057, "beta": 90.84}, "sites": [["Tl", "1a", 0, 0, 0], ["Pb", "2l", 0.5, 0.2476, 0.5], ["Pu", "1b", 0, 0.5, 0], ["Br", "2m", 0.2557, 0, 0.6224], ["Br", "2n", 0.2331, 0.5, 0.6584], ["Br", "4o", 0.2585, 0.2774, 0.1405]], "relaxed_in": "r²SCAN+rVV10", "starting_structure": "a calculated one from the Alexandria database"}, "values": {"electron_mass_mₑ": 13, "electron_masses_by_direction_mₑ": {"along [101]": 4.7, "along [10−1]": 48, "along b": "over 50"}, "electron_density_of_states_mass_mₑ": 7.9, "effective_density_of_conduction_states_at_300_K_per_cm3": 5.5e+20, "conduction_bottom_at": "zone-boundary point k = (0.5, 0.5, −0.5)", "distance_to_the_next_conduction_band_of_its_spin_eV": 0.0, "distance_to_the_conduction_bottom_of_the_other_spin_eV": 1.32, "hole_mass_mₑ": "over 50", "hole_masses_by_direction_mₑ": {"at 6° from c": "over 50", "at 6° from the normal to the bc plane": "over 50", "along b": "over 50"}, "hole_density_of_states_mass_mₑ": 13, "effective_density_of_valence_states_at_300_K_per_cm3": 1.2e+21, "valence_top_at": "zone-boundary point k = (0, 0.5, 0)", "distance_to_the_next_valence_band_of_its_spin_eV": 0.11, "distance_to_the_valence_top_of_the_other_spin_eV": 0.78}, "ground_state": {"method": "r²SCAN+rVV10", "program": "dft", "energy_above_hull_meV_per_atom": 72, "magnetic_order": "ferromagnetic", "kind_of_order_is_decided_in_this_method": false}, "notes_on_the_results": {"notes": ["Electrons, whose edge lies at the zone-boundary point k = (0.5, 0.5, −0.5): 4.66 mₑ along [101], 47.8 along [10−1] and 300 along b, with a harmonic mean of 12.6. Their density-of-states mass, that of one band with both spins which would hold as many carriers as all their valleys do, is 7.87 mₑ. At the edge's own wavevector, the next band of its spin lies 0.06 eV higher. Among the states within 0.1 eV of the edge, that vertical distance falls to zero. The other spin's edge lies about 1.32 eV higher.", "Holes, whose edge lies at the zone-boundary point k = (0, 0.5, 0): 77 mₑ at 6° from c, 270 at 6° from the normal to the bc plane and over 1600 along b, with a harmonic mean of 170. Their density-of-states mass, that of one band with both spins which would hold as many carriers as all their valleys do, is 13.3 mₑ. At the edge's own wavevector, the next band of its spin lies 0.11 eV lower. Among the states within 0.1 eV of the edge, that vertical distance is no smaller. The other spin's edge lies about 0.78 eV lower.", "The gap of these bands, 0.97 eV, is well under HSE06's, 2.80, so their edges may be other states than the real ones, or have other shapes.", "The remaining notes are on the crystal's structure and ground state.", "The ground state's moments on plutonium are the spins alone, without the orbital moments that spin–orbit coupling brings. The real moments on plutonium, and their order, may be quite different, or they may vanish.", "The magnetic order is undecided, since the lowest states are too close to rank with confidence."], "on_the_method": {"known_error": "We have no test on magnets or on bands as narrow as its electrons' and holes', whose masses depend strongly on the functional, and whose real carriers often hop as small polarons."}}, "run_times": {"this_property": ["r²SCAN+rVV10 single point with band energies, 4 runs (12 atoms, 96 k-points, spin-polarised): from 1.8 min (bands at 238 k-points) to 3.0 min (bands at 320 k-points) on 16 vCPUs (Intel Xeon), summing to 8.8 min.", "BoltzTraP2, band interpolation and Boltzmann transport (12 atoms, 5 bands, 238 irreducible k-points): 4 s on 4 vCPUs (AMD EPYC).", "Together these used 2.4 vCPU-hours."]}}